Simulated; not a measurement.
{"formula": "MnPd9Sn2", "space_group": "P4/mmm", "property": "Bader charges", "method": {"name": "r²SCAN, with Bader's analysis of the density", "program": "our DFT code", "known_error": "In our tests on over 100 crystals, our DFT code's and VASP's mean charges of an element differed by 0.01 e in the median, and by about 0.3 e at most, in perchlorates, where our DFT code's match a calculation with all the electrons."}, "notes": ["A Bader charge is not an oxidation state: in a salt it's usually smaller, and in an alloy it also counts how the atoms share the space.", "Our own script averages the atoms' charges, and gives any maximum of the density on a bond between two like atoms of a non-metal or metalloid to those atoms.", "Electrons between the atoms, as in an electride, count as an atom's unless the density has a maximum there.", "The values leave out spin–orbit coupling.", "The remaining notes are on the crystal's structure and ground state.", "r²SCAN can give a metal moments that are too large, or that the real one lacks, and can choose the wrong order."], "values": {"mean_charges_e": {"Mn": 0.97, "Pd": -0.3, "Sn": 0.88}, "mean_basin_volumes_Å3": {"Mn": 11.1, "Pd": 16.2, "Sn": 15.4}}, "structure": {"cell": {"a": 3.983, "c": 11.834}, "sites": [["Mn", "1a", 0, 0, 0], ["Pd", "1c", 0.5, 0.5, 0], ["Pd", "2e", 0, 0.5, 0.5], ["Pd", "2h", 0.5, 0.5, 0.3316], ["Pd", "4i", 0, 0.5, 0.162], ["Sn", "2g", 0, 0, 0.3291]], "relaxed_in": "r²SCAN", "starting_structure": "a calculated one from the Alexandria database"}, "ground_state": {"method": "r²SCAN", "program": "our DFT code", "energy_above_hull_meV_per_atom": 14, "magnetic_order": "ferromagnetic"}, "run_times": {"this_property": ["Our DFT code, r²SCAN single point with Bader charges (12 atoms, 648 k-points, spin-polarised): 35 s on 16 vCPUs (AMD EPYC)."]}}